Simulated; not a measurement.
{"what": "The passage of one V atom through monolayer 1H-WS₂ with one W vacancy.", "series": ["Metals through monolayer 1H-WS₂ with one W vacancy (the metal changes)", "V through openings in monolayer 1H-WS₂ (the opening changes)", "V through sheets with one metal vacancy (the sheet changes)"], "method": "Plane-wave PAW DFT in our DFT code, with a smooth cutoff about 390 eV, Gaussian smearing of 0.01 eV, a dipole correction and a search for lower electronic states at each minimum and top. Structures, and every value that names no other method, are from r²SCAN+rVV10 on Γ alone, at its own lattice constant. The values of HSE06+rVV10, rev-vdW-DF2, RPBE are single points at those structures, and not their own minima or saddles. HSE06's rVV10 has our DFT code's own fitted damping. RPBE has no dispersion. Each value under energies includes the change that r²SCAN+rVV10 gave on a Γ-centred 3×3 k-mesh. The periodic cell is neutral, with one guest, and the sheet free-standing, with no substrate, metal film or field. Energies are static, with no zero-point or thermal terms, and with collinear spin and no spin–orbit coupling.", "search": "The learned potential PET-MAD-S 1.6 proposed the structures: it dropped the atom on up to ten spots of each face (or of one, where they're alike) and put it at 16 random places in the sheet, all within 2.4 Å of the defect's middle. The minima and tops given here were then relaxed in r²SCAN+rVV10, with every atom free and the cell fixed, the tops by a climbing elastic band. The atom was also dropped into the widest channel in r²SCAN+rVV10 itself. The path is the lowest over all those hops, which may be joined through copies by symmetry. Hops that looked far lower than the highest weren't climbed. No path was tried on which the atom stays behind in place of one of the sheet's, so a lower route may exist.", "lab_check": "The barriers are unchecked, as we found no measured one for a metal's passage through a known opening. Against related measurements, mostly on supported sheets or bulk crystals, r²SCAN+rVV10 missed two of our marks. Taking a top under the free atom's energy plus 0.3 eV as passable, it gave 4 of 5 reported outcomes (3 of them inferred with DFT's help), but not the only one that was blocked, Au at bilayer silica. For K on graphene it gave a binding 46% (0.46 eV) stronger, and a height just over 7% lower, than those on graphite, against marks of 25% and 7%. It met our marks on 6 bond lengths in graphene's holes (1.2% off on average; 4 are EXAFS fits of N-doped carbon powders) and on adatoms' sites and magnetism (5 of 6 right, but not Co's site).", "known_errors": "The search can miss a lower path or minimum. A second one, with other random starts and twice the effort, moved 5 of 58 random cases' barriers by over 0.1 eV: one down by 0.4 eV (53%), and four up by 8 to 14%. Another learned potential led DFT to a barrier over 0.1 eV lower in 2 of 27 (by 4 to 5%), and to such a deeper minimum in 1 of 28 (by 7% of its binding). Cells about twice as large moved 10 barriers by 0.05 eV on average (1.5% of their mean, but 45% of the smallest), and their binding energies by up to 7%, though the cases that depend most on the k-mesh weren't among them. In 4 cases VASP, on the same structures, differed by up to 0.02 eV in the barrier (at most 8%) and up to 0.13 eV in the binding energy (29% of that one).", "definitions": "A minimum counts if the guest has pulled none of the sheet's atoms from its place and lies within 3.2 Å of the defect's axis, or else only where no other was found. A landing is the lowest such one that an atom dropped from that side relaxed into, which can lie within the sheet, or at which the proposed paths stopped at over 2.1 Å from the middle on that side, if the way from there has the same top. A barrier is the path's top over that landing, so it leaves out the energy to get away again afterwards. The binding energy is the free atom's and the empty sheet's, less that of the deepest minimum that counts, which needn't lie on the path. A height is over the sheet's middle plane, as that lies about the atom. The solid metal is bcc V.", "empty_sheet": {"cell": "W26S54", "unstrained_lattice_constant_A": 3.17, "faces_are_alike": true, "widest_straight_channel_radius_to_the_nuclei_A": 1.91, "cell_moment_muB": {"r²SCAN+rVV10": 0.0, "HSE06+rVV10": 0.0, "rev-vdW-DF2": 0.0, "RPBE": 0.0}, "highest_filled_and_lowest_empty_level_from_the_upper_vacuum_eV": {"r²SCAN+rVV10": [-5.85, -5.22], "HSE06+rVV10": [-6.18, -5.13]}, "about": "This is the lowest form that was found from starts near the plain cut. One whose atoms have hopped to other sites could be lower.", "largest_move_as_the_opening_relaxed_A": 0.09}, "free_atom_moment_muB": {"r²SCAN+rVV10": 5.0, "HSE06+rVV10": 5.0, "rev-vdW-DF2": 5.0, "RPBE": 5.0}, "outcome": "A trap lies on the path, out of which the atom has to climb about 6.0 eV in r²SCAN+rVV10, more than the barrier from above. A negative barrier means that those single points put the top's structure under the landing's, so that they show no barrier at that structure. In r²SCAN+rVV10 the opening holds the atom 9.9 eV more tightly than the perfect sheet does, so getting away costs more than passing.", "energies": {"barrier_from_above_eV": {"r²SCAN+rVV10": 0.01, "HSE06+rVV10": 0.0, "rev-vdW-DF2": -0.05, "RPBE": -0.02}, "binding_energy_eV": {"r²SCAN+rVV10": 11.83, "HSE06+rVV10": 11.63, "rev-vdW-DF2": 12.08, "RPBE": 11.13}, "top_over_the_free_atom_eV": {"r²SCAN+rVV10": -5.78, "HSE06+rVV10": -5.64, "rev-vdW-DF2": -5.86, "RPBE": -5.09}, "top_over_the_deepest_minimum_eV": {"r²SCAN+rVV10": 6.05, "HSE06+rVV10": 5.99, "rev-vdW-DF2": 6.22, "RPBE": 6.03}, "deepest_minimum_over_the_solid_metal_eV": {"r²SCAN+rVV10": -6.91}, "top_over_the_solid_metal_eV": {"r²SCAN+rVV10": -0.87}, "deepest_minimum_over_an_adatom_on_the_perfect_sheet_eV": {"r²SCAN+rVV10": -9.88, "HSE06+rVV10": -10.11, "rev-vdW-DF2": -9.88, "RPBE": -9.58}, "top_over_an_adatom_on_the_perfect_sheet_eV": {"r²SCAN+rVV10": -3.84, "HSE06+rVV10": -4.12, "rev-vdW-DF2": -3.65, "RPBE": -3.55}}, "agreement": {"barrier_from_above": "The 4 functionals span 0.06 eV, and differ in sign.", "binding_energy": "The 4 functionals span 0.95 eV (8% of r²SCAN+rVV10's value), and agree on the sign.", "top_over_the_free_atom": "The 4 functionals span 0.77 eV (13% of r²SCAN+rVV10's value), and agree on the sign."}, "landing_from_above": {"height_A": 2.13, "nearest_neighbours_A": {"S": [2.22, 2.22, 2.22]}, "guest_hirshfeld_moment_muB": 2.28, "guest_bader_charge_e": 1.32, "largest_move_of_a_sheet_atom_A": 0.31, "cell_moment_muB": {"r²SCAN+rVV10": 1.0, "HSE06+rVV10": 1.0, "rev-vdW-DF2": 1.0, "RPBE": 1.0}, "highest_filled_and_lowest_empty_level_from_the_upper_vacuum_eV": {"r²SCAN+rVV10": [-5.18, -4.84], "HSE06+rVV10": [-5.4, -4.83]}}, "deepest_minimum": {"height_A": -0.0, "nearest_neighbours_A": {"S": [2.35, 2.35, 2.37, 2.37, 2.37, 2.37], "W": [3.15, 3.15, 3.17, 3.17, 3.21, 3.21]}, "guest_hirshfeld_moment_muB": 0.46, "guest_bader_charge_e": 1.46, "largest_move_of_a_sheet_atom_A": 0.12, "cell_moment_muB": {"r²SCAN+rVV10": 1.0, "HSE06+rVV10": 1.0, "rev-vdW-DF2": 1.0, "RPBE": 1.0}, "highest_filled_and_lowest_empty_level_from_the_upper_vacuum_eV": {"r²SCAN+rVV10": [-5.85, -5.69], "HSE06+rVV10": [-6.09, -5.6]}}, "top_of_the_path": {"height_A": 1.92, "nearest_neighbours_A": {"S": [2.21, 2.21, 2.21]}, "guest_hirshfeld_moment_muB": 2.19, "guest_bader_charge_e": 1.33, "largest_move_of_a_sheet_atom_A": 0.34, "cell_moment_muB": {"r²SCAN+rVV10": 1.0, "HSE06+rVV10": 1.0, "rev-vdW-DF2": 1.0, "RPBE": 1.0}, "highest_filled_and_lowest_empty_level_from_the_upper_vacuum_eV": {"r²SCAN+rVV10": [-5.23, -4.86], "HSE06+rVV10": [-5.45, -4.86]}, "energy_of_bending_the_sheet_alone_eV": 0.72}, "path": {"about": "From above to below, in r²SCAN+rVV10, without the finer mesh. Energies count from the landing from above, and the images' include the smearing's entropy.", "steps": [{"minimum_eV": 0.0, "height_A": 2.13, "nearest_neighbours_A": {"S": [2.22, 2.22, 2.22]}}, {"hop": "climbed", "top_eV": 0.01, "images_height_A": [2.13, 1.92, 1.23, 0.53, 0.09, -0.0], "images_eV": [0.0, 0.01, -1.07, -4.06, -5.83, -6.01], "images_cell_moment_muB": [1.0, 1.0, 3.0, 1.0, 1.0, 1.0]}, {"minimum_eV": -6.01, "height_A": -0.0, "nearest_neighbours_A": {"S": [2.35, 2.35, 2.37, 2.37, 2.37, 2.37], "W": [3.15, 3.15, 3.17, 3.17, 3.21, 3.21]}}, {"hop": "a copy of another by symmetry", "top_eV": 0.01, "images_height_A": [0.0, -0.09, -0.53, -1.23, -1.92, -2.13], "images_eV": [-6.01, -5.83, -4.06, -1.07, 0.01, 0.0], "images_cell_moment_muB": [1.0, 1.0, 1.0, 3.0, 1.0, 1.0]}, {"minimum_eV": 0.0, "height_A": -2.13, "nearest_neighbours_A": {"S": [2.22, 2.22, 2.22]}}], "crosses_this_far_from_the_axis_A": 0.0}, "structures": {"about": "Cartesian positions in Å, from r²SCAN+rVV10, of the guest and of 24 of the sheet's atoms about its way.", "cell": [[14.265, 8.236, 0.0], [-14.265, 8.236, 0.0], [0.0, 0.0, 17.0]], "empty": ["W 3.18 -0.07 0.00", "S 4.80 -0.94 -1.56", "S -3.12 1.80 1.54", "S -3.12 1.80 -1.54", "S 1.66 -0.96 1.56", "S 1.66 -0.96 -1.56", "W -1.53 2.79 0.00", "S 0.00 1.92 1.56", "S 0.00 1.91 -1.56", "S -1.59 4.62 1.56", "S -1.59 4.62 -1.56", "W 1.53 2.79 0.00", "S 3.12 1.80 1.54", "S 3.12 1.80 -1.54", "S 1.59 4.62 -1.56", "W -1.65 -2.72 0.00", "S 0.00 -3.61 1.54", "S 0.00 -3.61 -1.54", "W 1.65 -2.72 0.00", "S 3.21 -3.69 -1.56", "S -3.21 -3.69 1.56", "W -3.18 -0.07 0.00", "S -1.66 -0.96 1.56", "S -1.66 -0.96 -1.56"], "landing_from_above": ["V 0.00 0.00 2.24", "W 3.23 -0.04 0.03", "S 4.78 -0.93 -1.56", "S -3.18 1.83 1.57", "S -3.12 1.80 -1.53", "S 1.87 -1.08 1.75", "S 1.59 -0.92 -1.37", "W -1.58 2.82 0.03", "S 0.00 2.16 1.75", "S 0.00 1.84 -1.37", "S -1.61 4.67 1.56", "S -1.59 4.60 -1.56", "W 1.59 2.82 0.03", "S 3.18 1.84 1.57", "S 3.12 1.80 -1.53", "S 1.59 4.60 -1.56", "W -1.65 -2.78 0.03", "S 0.00 -3.67 1.57", "S 0.00 -3.61 -1.53", "W 1.65 -2.78 0.03", "S 3.19 -3.67 -1.56", "S -3.24 -3.73 1.56", "W -3.23 -0.04 0.03", "S -1.87 -1.08 1.75", "S -1.59 -0.92 -1.37"], "deepest_minimum": ["V 0.00 0.03 0.00", "W 3.17 0.00 0.00", "S 4.76 -0.92 -1.56", "S -3.17 1.83 1.56", "S -3.17 1.83 -1.56", "S 1.57 -0.90 1.52", "S 1.57 -0.90 -1.52", "W -1.59 2.75 0.00", "S 0.00 1.81 1.53", "S 0.00 1.81 -1.53", "S -1.58 4.58 1.56", "S -1.58 4.58 -1.56", "W 1.59 2.75 0.00", "S 3.17 1.83 1.56", "S 3.17 1.83 -1.56", "S 1.58 4.58 -1.56", "W -1.61 -2.75 0.00", "S 0.00 -3.65 1.56", "S 0.00 -3.65 -1.56", "W 1.61 -2.75 0.00", "S 3.18 -3.66 -1.56", "S -3.18 -3.66 1.56", "W -3.17 -0.01 0.00", "S -1.57 -0.90 1.52", "S -1.57 -0.90 -1.52"], "top_of_the_path": ["V 0.00 0.00 2.04", "W 3.24 -0.04 0.04", "S 4.78 -0.93 -1.56", "S -3.19 1.84 1.57", "S -3.12 1.80 -1.52", "S 1.90 -1.10 1.76", "S 1.60 -0.92 -1.37", "W -1.58 2.82 0.04", "S 0.00 2.19 1.76", "S 0.00 1.85 -1.37", "S -1.61 4.68 1.57", "S -1.59 4.60 -1.56", "W 1.58 2.82 0.04", "S 3.19 1.84 1.57", "S 3.12 1.80 -1.52", "S 1.59 4.60 -1.56", "W -1.65 -2.78 0.04", "S 0.00 -3.68 1.57", "S 0.00 -3.60 -1.52", "W 1.65 -2.78 0.04", "S 3.19 -3.67 -1.56", "S -3.25 -3.74 1.57", "W -3.24 -0.04 0.04", "S -1.90 -1.10 1.76", "S -1.60 -0.92 -1.37"]}, "run_times": ["relaxation with r²SCAN+rVV10 in our DFT code (3 atoms): 5 s on 8 vCPUs (AMD EPYC).", "starting structures, relaxed by the learned potential PET-MAD-S 1.6 (80 atoms): 46 s on 4 vCPUs (AMD EPYC).", "r²SCAN+rVV10 relaxations in our DFT code, with searches for lower electronic states, 25 runs (80 to 81 atoms): 65 to 689 s each on 16 vCPUs (AMD EPYC, Intel Xeon).", "a search for resting places and paths, by the learned potential PET-MAD-S 1.6 (81 atoms): 123 s on 8 vCPUs (Intel Xeon).", "r²SCAN+rVV10 climbing elastic band in our DFT code, with a search for lower electronic states at its top (81 atoms): 808 s on 16 vCPUs (AMD EPYC).", "single points in our DFT code, with searches for lower electronic states, by r²SCAN+rVV10, rev-vdW-DF2, RPBE, 5 runs (1 to 81 atoms): 229 to 534 s each on 16 vCPUs (AMD EPYC, Intel Xeon).", "HSE06+rVV10 single point in our DFT code, started from r²SCAN+rVV10's, with searches for lower electronic states, 3 runs (81 atoms): 652 to 2,387 s each on 16 vCPUs (AMD EPYC, Intel Xeon).", "single points in our DFT code, with searches for lower electronic states, by r²SCAN+rVV10 (80 atoms): 180 s on 16 vCPUs (AMD EPYC 9755).", "HSE06+rVV10 single point in our DFT code, started from r²SCAN+rVV10's, with searches for lower electronic states, 2 runs (1 to 80 atoms): 19 to 29 s each on one H200.", "r²SCAN+rVV10 relaxation of the solid metal in our DFT code (1 atoms): 21 s on 8 vCPUs (AMD EPYC)."]}